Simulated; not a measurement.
{"formula": "SrCa5Te6", "space_group": "C2/m", "property": "band gap under pressure", "method": {"name": "r²SCAN+rVV10, from cells of slightly less and more volume with the shape and atoms relaxed, at 0 K", "program": "dft", "known_error": "In our tests of r²SCAN on nine mostly stiff crystals without moments, the gap's dE/d ln V was on average 1.0 eV from the measured one and its dE/dP 7 meV per GPa, though a soft crystal's error per GPa can be many times that."}, "notes": ["The slopes leave out spin–orbit coupling, which can change them.", "The remaining notes are on the crystal's structure and ground state.", "The gap in r²SCAN+rVV10 is typically 20 to 30% too narrow, by our tests.", "With spin–orbit coupling a gap in r²SCAN+rVV10 is usually too narrow, so it needn't be nearer the real one than the gap without."], "structure": {"cell": {"a": 7.842, "b": 13.582, "c": 7.838, "beta": 109.48}, "sites": [["Sr", "2a", 0, 0, 0], ["Ca", "2d", 0, 0.5, 0.5], ["Ca", "4g", 0, 0.3328, 0], ["Ca", "4h", 0, 0.165, 0.5], ["Te", "4i", 0.2559, 0, 0.746], ["Te", "8j", 0.2447, 0.3297, 0.7456]], "relaxed_in": "r²SCAN+rVV10", "starting_structure": "a calculated one from the Alexandria database"}, "values": {"gap_slope_with_pressure_meV_per_GPa": -67.6, "gap_slope_with_log_volume_eV": 2.75, "least_direct_gap_slope_with_log_volume_eV": 1.27, "hydrostatic_bulk_modulus_GPa": 40.7}, "ground_state": {"method": "r²SCAN+rVV10", "program": "dft", "energy_above_hull_meV_per_atom": 6, "band_gap_eV": 1.91, "band_gap_with_spin_orbit_eV": 1.64, "magnetic_order": "none"}, "notes_on_the_results": {"notes": ["With 2% less and more volume (steps of 0.02 in ln V), and the shape and atoms relaxed, the pressure changes by +0.85 and −0.78 GPa, which is a bulk modulus of 40.7 GPa. Each 1% of volume changes a by 0.33%, b by 0.34% and c by 0.33%, and the angles too.", "The r²SCAN+rVV10 gap changes by −56 meV when squeezed and by +54 meV when stretched, so dE/d ln V is 2.75 eV and dE/dP is −67.6 meV per GPa.", "The least direct gap changes by −26 meV when squeezed and by +25 meV when stretched, so its dE/d ln V is 1.27 eV and its dE/dP is −31.1 meV per GPa."]}, "run_times": {"this_property": ["r²SCAN+rVV10 relaxation in a fixed cell, 7 runs (12 atoms, 5×5×5 k-mesh): from 15 s to 23 s (both of those: 1 step) on 16 vCPUs (AMD EPYC), summing to 2.3 min.", "r²SCAN+rVV10 single point with band energies, 3 runs (12 atoms, 3×3×3 k-mesh, bands at 50 k-points): 13 to 15 s each on 16 vCPUs (AMD EPYC), summing to 42 s.", "Together these used 47 vCPU-minutes."]}}